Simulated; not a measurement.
{"formula": "C12H12NaO12Yb", "space_group": "C222_1", "property": "magnetic ground state among collinear orders", "method": {"name": "r²SCAN+rVV10", "program": "dft", "known_error": "On compounds of Ce, Yb and the actinides in our tests, it told rightly whether a magnet has a net moment or is an antiferromagnet in 29 of 41, and gave moments to 30 of 43 that have no magnetic order. Its competing phases and elements may have used any of our builds. Put on one zero, their energies agreed within 0.13 meV per atom in nine of ten, but about one magnetic run in fifty ended in another state."}, "notes": ["The moments are spins alone, and a site's is that within a sphere whose radius is about 0.4 of its atom's shortest bond.", "The values with spin–orbit coupling rest on a further run, with no atom moved and the spins started along c. All the others leave it out.", "r²SCAN binds trivalent Yb too weakly, by about 0.6 eV for each Yb atom beyond its usual error, and divalent YbCl₂ by 0.4, in our tests against measurement. It also puts Yb's filled 4f levels too high, which narrows the gap of a compound of divalent Yb or closes it.", "Beside the open 4f shell of trivalent Ce, Eu or Yb, the gap in r²SCAN+rVV10 usually opens at the 4f levels, and was 4 to 8 times too narrow in our tests on five oxides."], "caution": "Some of these results are doubtful; see the notes after them.", "values": {"magnetic_order": "ferromagnetic", "kind_of_order_is_decided_in_this_method": false, "net_moment_μB_per_formula_unit": 1.0, "magnetisation_T": 0.031, "site_moments_μB": {"Yb": 0.95}, "with_spin_orbit": {"sizes_of_spin_moments_μB": {"Yb": 0.87}, "net_spin_moment_μB_per_formula_unit": 0.92}, "without_it_on_the_same_k_points": {"sizes_of_spin_moments_μB": {"Yb": 0.95}, "net_spin_moment_μB_per_formula_unit": 1.0}, "list_of_orders": [{"order": "spins opposed in none of the Yb–Yb pairs at 5.97 Å, none at 6.76 Å and all at 12.38 Å", "energy_meV_per_magnetic_atom": 0.0}, {"order": "parallel spins", "energy_meV_per_magnetic_atom": 0}, {"order": "spins opposed in half of the Yb–Yb pairs at 5.97 Å, none at 6.76 Å and half at 12.38 Å", "energy_meV_per_magnetic_atom": 0.0}, {"order": "spins opposed in half of the Yb–Yb pairs at 5.97 Å, all at 6.76 Å and half at 12.38 Å", "energy_meV_per_magnetic_atom": 0.0}, {"order": "spins opposed in all of the Yb–Yb pairs at 5.97 Å, none at 6.76 Å and none at 12.38 Å", "energy_meV_per_magnetic_atom": 0.1}]}, "structure": {"cell": {"a": 6.755, "b": 30.194, "c": 7.349}, "sites": [["Na", "4b", 0, 0.1427, 0.25], ["Yb", "4b", 0, 0.6958, 0.25], ["H", "8c", 0.1218, 0.1038, 0.5969], ["H", "8c", 0.1071, 0.0984, 0.9133], ["H", "8c", 0.1089, 0.3498, 0.3881], ["H", "8c", 0.1834, 0.0523, 0.2367], ["H", "8c", 0.1836, 0.03, 0.7672], ["H", "8c", 0.2238, 0.292, 0.2306], ["C", "4b", 0, 0.4156, 0.25], ["C", "4b", 0, 0.465, 0.25], ["C", "4b", 0, 0.557, 0.25], ["C", "4b", 0, 0.6059, 0.25], ["C", "8c", 0.0913, 0.2868, 0.3133], ["C", "8c", 0.1102, 0.2432, 0.4138], ["C", "8c", 0.1792, 0.466, 0.7423], ["C", "8c", 0.1786, 0.4882, 0.2593], ["O", "8c", 0.0121, 0.1007, 0.5131], ["O", "8c", 0.046, 0.2418, 0.573], ["O", "8c", 0.0743, 0.3206, 0.4465], ["O", "8c", 0.1595, 0.3952, 0.2864], ["O", "8c", 0.1619, 0.3727, 0.7501], ["O", "8c", 0.1861, 0.2106, 0.3312]], "relaxed_in": "r²SCAN+rVV10", "starting_structure": "a measured one from the Crystallography Open Database"}, "ground_state": {"method": "r²SCAN+rVV10", "program": "dft", "energy_above_hull_meV_per_atom": 131}, "notes_on_the_results": {"notes": ["By their coarse meshes of k-points, the list's energies can be several meV off.", "The lowest orders that were compared lie within 1 meV per magnetic atom of each other, so in this method the crystal would order only below about 10 K, if at all, unless other pairs of spins couple more strongly.", "The magnetic order is undecided, since the lowest states are too close to rank with confidence. One of them has opposed spins and no net moment, and the values are for another.", "This is the lowest state found from nine collinear starts. The list's distances and energies, per Yb, are from rougher runs with fewer k-points, on the structure relaxed from parallel spins. The list leaves out further states, from 0.0 up."]}}